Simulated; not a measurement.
{"defect": "C in place of O", "passivant": "F", "place": "6.6 Å into the amorphous InGaZnO₄ from interface 2, amorphous InGaZnO₄ over amorphous SiO₂", "stack": "amorphous SiO₂ on amorphous InGaZnO₄", "series": ["F beside C on the O site of amorphous InGaZnO₄ in a stack of amorphous SiO₂ on amorphous InGaZnO₄, by its depth at interface 1, amorphous InGaZnO₄ under amorphous SiO₂"], "model": "The clean cell has 245 atoms and is 11.0 × 11.0 Å in the plane. It repeats 14 Å of amorphous InGaZnO₄ and 12 Å of amorphous SiO₂, with no vacuum. The periodic stack has 14 Å of amorphous InGaZnO₄ and 12 Å of amorphous SiO₂, with two abrupt interfaces and no hydrogen. Both glasses were melted and quenched together, with walls to keep their cations from mixing, on the learned potential NEP89, and then annealed on the learned potential PET-MAD, while a restraint kept the layers from polarising along the normal. This one was chosen from 8 that r²SCAN relaxed, by their energies, gaps, built-in fields and odd coordinations. r²SCAN aged it by keeping whichever of 644 local disturbances lowered it, and relaxed its atoms and its period at a fixed area. The disorder of so small a cell leaves a built-in field of about 0.6 V/nm in the amorphous SiO₂, in r²SCAN. It is one model of many possible local structures.", "method": "Plane-wave PAW DFT in our DFT code, with waves that fade out about a cutoff of 510 eV and end at 561, the one k-point (¼, ¼, ¼) and 0.01 eV of Gaussian smearing. The meta-GGA r²SCAN and the screened hybrid HSE06 each relaxed all the atoms, at a fixed lattice. The learned potential PET-MAD, which knows no charge, relaxed 110 starts of the bare defect and 88 with the passivant, and proposed their forms. Rough neutral single points, and then the relaxed states' orbitals, suggested which charges could be stable with the Fermi level between about -0.2 and 2.9 eV on HSE06's scale below. No charge past ±4 was tried, nor past ±2 in a cell that differs from the clean one only by an O atom or an added H. This case is an exception, as its search went on to +6. r²SCAN relaxed the likeliest forms, and any that were built by rule, with the charge +6, +4, +3, +2, +1 or 0 when bare and +5, +4, +3, +2, +1 or 0 with the passivant. In each charge that the bare defect or the passivated one held, it also relaxed any new form among the lowest two that another learned potential found from those forms and 32 or more distortions. For the bare and the passivated defect that search had two rounds, whose starts and forms are counted together, repeats included. The second had more and other distortions, and handed up to twice as many forms to r²SCAN. The bare defect's new moves were then tried in the passivated cell too. At the last, a form with another O on the guest's site also counted if the guest was near that site and bonded to that O, or about as near as in the form that it replaced. After that, each cell was started from the other's stable states, with the passivant taken out or put in as ions. In the end, in the model of the images, one Gaussian and its dipole were replaced, unless that gave a lower energy, by three Gaussian charges of either sign, at the defect's centre and 4 Å above and below it, which add up to its own and are fitted to the far atoms' potential. The forms were then ranked again. HSE06 relaxed the lowest of them, and further starts. Each charge's lowest state was then solved again with a free spin and a search for lower electronic states. A charge counts only if it stays at the defect, and its periodic images are removed by this study's own solution of Komsa and Pasquarello's model for layered dielectrics. The single points are only of the charges that HSE06 holds. So small a cell can't show a shallow level. A layer's band edges are calculated apart, in the same functional on a k-mesh, and lined up by the potential at its inner atoms. They are the bulk material's, and lack a thin layer's confinement, though a monolayer's are those of the lone sheet. A crystal's have r²SCAN's shift from spin–orbit coupling, which nothing else has, and a glass's lie in the tails of its bands. No energy has vibrations or temperature.", "known_errors": "Against 10 measured activation energies of H₂'s reaction with dangling bonds and of the H's loss, with zero-point terms, HSE06 was 0.35 eV off on average (16% of their size). That missed our marks, but beat predicting no change between like cases. The others' mean misses were: HISS 0.36 eV (17%), r²SCAN 0.39 eV (18%). At the Si and Ge of a channel, its barriers counted from H₂ in the gas were on average 0.33 eV too low (21%), and its energies to free an H atom 0.48 eV too high (18%). Some of the measured barriers count from H₂ dissolved in the oxide, which could move that first error by 0.1 eV (6%) either way. Those are all in Si, SiGe, SiC or SiO₂, and no other material's, passivant's or step's energy was checked. r²SCAN's anharmonic X–H stretches were on average 2.6% from 12 measured ones, some of them on free surfaces. That failed our check, as it did no better between like cases than predicting no change. Against 10 measured levels of dangling bonds at Si and SiC under SiO₂, HSE06 was 0.58 eV off on average (28% of the gap). That failed our check, as it did no better between like cases than predicting no change. On Si its +1/0 levels were on average 0.31 eV too low (28%), and its 0/−1 levels 0.13 eV too high (12%). On SiC those of a C adatom over a second-layer C, which may not be the measured centre, were 2.01 eV too high (62%). Against 46 measured levels of main-group defects in bulk crystals, placed in the middle of such stacks' channels, HSE06 gave a value for 43, and was 0.13 eV off on average (7% of the gap). That missed our marks, but beat predicting no change between like cases. Against 24 measured levels of transition metals placed likewise, HSE06 was 0.18 eV off on average (13% of the gap). That passed our check. Against 9 measured levels in insulators, which are less surely assigned, HSE06 gave a value for 7, and was 0.54 eV off on average (8% of the insulator's calculated gap), mostly too low. That missed our marks, but beat predicting no change between like cases. Against 36 measured valence offsets at insulators, HSE06 was 0.73 eV off on average (36% of their size), mostly too low. That missed our marks, but beat predicting no change between like cases. HSE06's isotropic hyperfine couplings were a median of 22% from 9 measured ones. That missed our marks, but beat predicting no change between like cases. This stack's HSE06 barrier for holes from amorphous InGaZnO₄ into amorphous SiO₂, as a mean over its interfaces, is 0.81 eV (51%) under one laboratory's measurement. A 4×4 k-mesh moved r²SCAN's formation energies of seven defects by up to 0.03 eV (about 1%) in a stack on Si that is 12 Å wide, and a Si vacancy's by 0.18 eV (about 5%) in one of 11 Å. The search for forms had one round unless the method says two, and it can miss a lower one, above all in a glass. After one round, a harder search put some charge over 0.1 eV lower in r²SCAN in 18 of 70 random defects, by 0.55 eV on average (19% of those formation energies) and up to 1.3. After two, a third round did so in 8 of 50 others, by 0.47 eV on average (23% of those formation energies) and up to 1.0. A state with fewer than two unpaired electrons had our DFT code's light search for lower electronic states, and its standard one lowered none of 180 such states. In 139 defects, VASP's r²SCAN levels on the same structures differed by 0.02 eV on average (0.8% of the first layer's HSE06 gap). In 73 cases drawn at random, a wider search from another seed found a passivated form over 0.1 eV lower in r²SCAN for 21, by up to 3.44 eV (74% of its binding energy). In 69 cases, VASP's r²SCAN binding energy on the same structures differed by 0.03 eV on average (0.5%).", "notes": ["This site's other passivants may count from the higher form, so their energies needn't compare with these.", "The lone interstitial: In HSE06's charge −1 it brings the new bonds Ga4–O225, In37–F246, Zn45–O140, Zn47–O231, Zn48–O114 and Zn48–F246. Charge +1 is lower in part of the gap, with holes in a new bond between two of the stack's anions beside the F. At the valence edge only the ion is used, since such a glass can trap holes in that way by itself.", "Bare: In HSE06 these atoms have left their sites in the clean stack, by up to 3.2 Å: in charge +6, C246, In35 and O74; in charge +4, O125 and O225; in charge +3, O125; in charge +2, C246 and O125. The energies and levels of such a charge include that rearrangement.", "Bare: In charge +2 the atoms ended in different forms in HSE06 and r²SCAN, so part of their difference is one of structure.", "Bare: In HSE06's charge +6, +4 and +3 the stack has rebonded well beyond the defect, and an atom over 5 Å away has moved by over 1 Å. Its energy and levels include that rearrangement.", "Bare: In HSE06 the far atoms' potential fits the model of charge +6 and +3 poorly, so its correction is less sure.", "Bare: A level within about 1 eV of an edge of amorphous InGaZnO₄ may be that of a carrier which the glass traps by itself, beside the defect.", "With the passivant: In HSE06 these atoms have left their sites in the clean stack, by up to 2.0 Å: in charge +5, +4 and +3, C246, In35 and O74. The energies and levels of such a charge include that rearrangement.", "With the passivant: In HSE06's charge +5, +4 and +3 the stack has rebonded well beyond the defect, and an atom over 5 Å away has moved by over 1 Å. Its energy and levels include that rearrangement.", "With the passivant: In HSE06 the far atoms' potential fits the model of charge +5, +4 and +3 poorly, so its correction is less sure.", "With the passivant: A level within about 1 eV of an edge of amorphous InGaZnO₄ may be that of a carrier which the glass traps by itself, beside the defect.", "With the passivant: In charge +5 it lies 6.2 Å into the amorphous InGaZnO₄ from interface 1, amorphous InGaZnO₄ under amorphous SiO₂.", "With the passivant: In charge +4 it lies 6.1 Å into the amorphous InGaZnO₄ from interface 1, amorphous InGaZnO₄ under amorphous SiO₂.", "With the passivant: In charge +3 it lies 6.1 Å into the amorphous InGaZnO₄ from interface 1, amorphous InGaZnO₄ under amorphous SiO₂.", "With the passivant: At a level outside the gap of amorphous InGaZnO₄, one of the two charges would in time give its carrier to those bands. It stays at the defect here, since this thin cell's gap is wider or its own atoms hold it."], "conventions": "Edges, levels and orbitals count from each functional's own valence edge of amorphous InGaZnO₄, where that layer comes nearest to the bare defect, though a lone interstitial inside that layer counts from the edge at its own place. A built-in field makes that edge vary with depth, which moves any energy that changes the charge. A binding energy is what it takes to remove the passivant, and a reaction energy is negative where passivation gives energy off. An energy at an edge or at mid-gap has the Fermi level there in amorphous InGaZnO₄, and each defect in its lowest held charge. Atoms keep their numbers in the clean stack, added ones follow those, and z runs across the layers. Each near atom is at its periodic image nearest the defect, so a bond may cross the cell's edge. An IAO charge is an atom's charge in our DFT code's intrinsic atomic orbitals.", "band_edges_eV": {"HSE06": {"amorphous InGaZnO₄": {"valence": 0.0, "conduction": 2.62}, "amorphous SiO₂": {"valence": -1.18, "conduction": 6.29}}, "HISS": {"amorphous InGaZnO₄": {"valence": 0.0, "conduction": 3.55}, "amorphous SiO₂": {"valence": -1.35, "conduction": 7.19}}, "TASK": {"amorphous InGaZnO₄": {"valence": 0.0, "conduction": 2.47}, "amorphous SiO₂": {"valence": -1.41, "conduction": 7.09}}, "r²SCAN": {"amorphous InGaZnO₄": {"valence": 0.0}, "amorphous SiO₂": {"valence": -1.21, "conduction": 5.15}}}, "binding_energy_eV": {"against a free F atom": {"with both in charge +3": {"HSE06": 4.85, "HISS": 5.25, "r²SCAN": 5.12}, "at the valence edge": {"HSE06": 2.59, "HISS": 2.25, "r²SCAN": 3.98}, "at mid-gap": {"HSE06": 3.9, "HISS": 4.02, "r²SCAN": 4.74}, "at the conduction edge": {"HSE06": 3.94, "HISS": 3.84, "r²SCAN": 4.72}}, "against interstitial F, as found at one place 5.1 Å into the amorphous InGaZnO₄": {"at the valence edge, with that as the fluoride ion": {"HSE06": 1.96, "r²SCAN": 2.04}, "at mid-gap, with that as the fluoride ion": {"HSE06": 1.96, "r²SCAN": 2.04}, "at the conduction edge, with that as the fluoride ion": {"HSE06": 0.69}, "at mid-gap, with that in its lowest charge, which in HSE06 is +1": {"HSE06": 1.56, "r²SCAN": 2.04}}}, "reaction_energy_at_mid-gap_eV": {"exchanging atoms with F₂ molecules": {"HSE06": -3.13, "HISS": -3.38, "r²SCAN": -3.88}, "from HF, giving off 1/2 H₂": {"HSE06": -0.22, "HISS": -0.34, "r²SCAN": -1.07}}, "effect on the gap of amorphous InGaZnO₄": {"bare, it has a deep level in the gap; with the passivant, it has a deep level in the gap": ["HSE06", "HISS", "TASK", "r²SCAN"]}, "lowest_held_charges_as_the_Fermi_level_rises_through_that_gap": {"bare": {"HSE06": ["+6", "+4", "+2"], "TASK": ["+6", "+4", "+2"], "r²SCAN": ["+6", "+4", "+2"]}, "passivated": {"HSE06": ["+5", "+3"], "HISS": ["+5", "+3"], "TASK": ["+5", "+3"], "r²SCAN": ["+5", "+3"]}}, "charge_transition_levels_eV": {"bare": {"+6/+4": {"HSE06": 2.11, "HISS": 2.64, "TASK": 1.19, "r²SCAN": 1.09}, "+4/+3, which are never the lowest together in HSE06": {"r²SCAN": 1.56}, "+4/+2": {"HSE06": 2.11, "HISS": 2.63, "TASK": 1.34, "r²SCAN": 1.33}, "+3/+2, which are never the lowest together in HSE06": {"HSE06": 1.71, "HISS": 2.14, "TASK": 1.17}}, "passivated": {"+5/+4, which are never the lowest together in HSE06": {"HSE06": 4.27, "HISS": 4.84, "TASK": 3.24}, "+5/+3": {"HSE06": 2.24, "TASK": 1.25, "r²SCAN": 1.3}, "+4/+3, which are never the lowest together in HSE06": {"HSE06": 0.2, "HISS": 0.55, "TASK": -0.74}}}, "agreement_of_the_functionals": {"spread_of_the_binding_energy_at_mid-gap": "0.84 eV, or 22% of HSE06's binding energy", "all_give_the_reaction_with_the_elements_one_sign": true}, "bare_at_mid-gap_in_HSE06": [{"charge": "+6", "net_spin_moment_mu_B": 0, "atoms": [{"atom": "C246", "bonds_angstrom": {"O225": 1.25, "O62": 1.286, "O121": 1.3}, "bond_angles_degrees": [115.0, 122.0, 123.0], "iao_charge": 0.72}, {"atom": "Ga4", "bonds_angstrom": {"O237": 1.8, "O74": 1.812, "O79": 1.857, "O234": 1.881}, "bond_angles_degrees": [94.0, 101.4, 103.7, 113.9, 115.1, 128.3], "iao_charge_in_the_clean_stack": 1.07}, {"atom": "O121", "bonds_angstrom": {"C246": 1.3, "Ga16": 2.111, "In27": 2.318}, "bond_angles_degrees": [83.6, 106.6, 169.8], "iao_charge": -0.54, "iao_charge_in_the_clean_stack": -0.75}, {"atom": "Ga7", "bonds_angstrom": {"O208": 1.81, "O189": 1.876, "O214": 1.892, "O69": 1.913}, "bond_angles_degrees": [94.6, 102.1, 106.8, 111.4, 118.4, 123.5], "iao_charge": 1.09, "iao_charge_in_the_clean_stack": 1.09}, {"atom": "O68", "bonds_angstrom": {"In40": 1.957, "Zn60": 1.962, "In38": 2.088}, "bond_angles_degrees": [104.5, 105.4, 114.2], "iao_charge": -0.94, "iao_charge_in_the_clean_stack": -0.93}, {"atom": "Ga9", "bonds_angstrom": {"O188": 1.827, "O79": 1.864, "O203": 1.888, "O221": 1.945}, "bond_angles_degrees": [80.8, 106.0, 108.1, 110.1, 114.3, 131.1], "iao_charge_in_the_clean_stack": 1.08}, {"atom": "Ga10", "bonds_angstrom": {"O119": 1.785, "O242": 1.84, "O111": 1.847, "O218": 1.967}, "bond_angles_degrees": [92.3, 100.1, 109.3, 110.6, 114.4, 126.1], "iao_charge": 1.09, "iao_charge_in_the_clean_stack": 1.07}, {"atom": "O74", "bonds_angstrom": {"Ga4": 1.812, "Ga13": 1.85, "In27": 2.189}, "bond_angles_degrees": [105.2, 124.3, 130.5], "iao_charge": -0.78, "iao_charge_in_the_clean_stack": -0.78}], "new_bonds_angstrom": {"Ga8–O210": 2.17, "Ga10–O218": 1.97, "Ga13–O74": 1.85, "Ga16–O121": 2.11, "Ga19–O83": 2.04, "In23–O185": 2.4, "In26–O234": 2.38, "In27–O74": 2.19, "In28–O212": 2.19, "In29–O211": 2.08, "In32–O65": 2.22, "In34–O239": 2.26, "In35–O90": 2.13, "In37–O130": 2.22, "In39–O88": 2.19, "Zn45–O122": 2.12, "Zn48–O114": 2.12, "Zn49–O202": 1.97, "Zn51–O103": 2.15, "Zn53–O223": 1.98, "O62–C246": 1.29, "O121–C246": 1.3, "O225–C246": 1.25}, "broken_bonds_angstrom": {"Ga4–O121": 3.33, "Ga7–O68": 3.38, "Ga9–O121": 3.1, "Ga10–O74": 4.74, "Ga11–O205": 2.92, "Ga13–O121": 4.8, "In26–O79": 3.13, "In27–O225": 2.87, "In28–O223": 3.01, "In29–O119": 3.53, "In29–O122": 3.87, "In30–O202": 2.75, "In32–O237": 3.54, "In34–O185": 3.23, "In35–O74": 4.84, "In35–O225": 4.05, "In39–O90": 3.46, "In40–O88": 2.89, "Zn45–O62": 2.8, "Zn49–O100": 3.48, "Zn49–O178": 2.77, "Zn53–O83": 3.24, "Zn54–O62": 3.37, "Zn60–O62": 3.08}, "largest_move_of_a_host_atom_angstrom": {"within 5 Å": 2.92, "beyond": 1.65}, "included_correction_for_periodic_images_eV": 2.82}], "passivated_in_HSE06": [{"charge": "+5", "net_spin_moment_mu_B": 0, "atoms": [{"atom": "C246", "bonds_angstrom": {"O121": 1.26, "O225": 1.262, "O62": 1.292}, "bond_angles_degrees": [117.2, 120.4, 122.4], "iao_charge": 0.73}, {"atom": "F247", "bonds_angstrom": {"Ga16": 1.917, "Ga9": 2.079}, "bond_angles_degrees": [124.2], "iao_charge": -0.49}, {"atom": "Ga4", "bonds_angstrom": {"O237": 1.802, "O74": 1.819, "O79": 1.856, "O234": 1.891}, "bond_angles_degrees": [93.3, 104.0, 105.1, 114.2, 114.4, 125.7], "iao_charge_in_the_clean_stack": 1.07}, {"atom": "O121", "bonds_angstrom": {"C246": 1.26, "In27": 2.121}, "bond_angles_degrees": [124.7], "iao_charge": -0.53, "iao_charge_in_the_clean_stack": -0.75}, {"atom": "Ga7", "bonds_angstrom": {"O208": 1.815, "O214": 1.869, "O189": 1.885, "O69": 1.914}, "bond_angles_degrees": [95.8, 99.6, 105.9, 112.8, 118.1, 124.5], "iao_charge": 1.09, "iao_charge_in_the_clean_stack": 1.09}, {"atom": "O68", "bonds_angstrom": {"Zn60": 1.957, "In40": 1.959, "In38": 2.09}, "bond_angles_degrees": [105.2, 106.2, 112.5], "iao_charge": -0.94, "iao_charge_in_the_clean_stack": -0.93}, {"atom": "Ga9", "bonds_angstrom": {"O188": 1.854, "O79": 1.893, "O203": 1.946, "O221": 1.964, "F247": 2.079}, "iao_charge": 1.13, "iao_charge_in_the_clean_stack": 1.08}, {"atom": "Ga10", "bonds_angstrom": {"O119": 1.786, "O242": 1.833, "O111": 1.844, "O218": 1.97}, "bond_angles_degrees": [93.0, 99.5, 110.4, 110.5, 114.0, 125.4], "iao_charge": 1.09, "iao_charge_in_the_clean_stack": 1.07}], "new_bonds_angstrom": {"Ga8–O210": 2.2, "Ga9–F247": 2.08, "Ga10–O218": 1.97, "Ga13–O74": 1.84, "Ga16–F247": 1.92, "Ga19–O83": 2.05, "In23–O185": 2.45, "In26–O234": 2.35, "In27–O74": 2.21, "In28–O212": 2.2, "In29–O211": 2.08, "In32–O65": 2.22, "In34–O239": 2.27, "In35–O90": 2.13, "In37–O130": 2.23, "In39–O88": 2.18, "Zn45–O122": 2.16, "Zn45–O140": 2.16, "Zn48–O114": 2.15, "Zn49–O61": 2.29, "Zn49–O202": 1.97, "Zn51–O103": 2.15, "Zn52–O188": 2.2, "Zn53–O223": 1.98, "O62–C246": 1.29, "O121–C246": 1.26, "O225–C246": 1.26}, "broken_bonds_angstrom": {"Ga4–O121": 3.41, "Ga7–O68": 3.39, "Ga9–O121": 3.3, "Ga10–O74": 4.76, "Ga11–O205": 2.95, "Ga13–O121": 4.69, "In26–O79": 3.31, "In27–O225": 3.28, "In28–O223": 2.99, "In29–O119": 3.51, "In29–O122": 3.83, "In32–O237": 3.62, "In34–O103": 3.32, "In34–O185": 3.2, "In35–O74": 4.83, "In35–O225": 3.99, "In39–O90": 3.5, "In40–O88": 2.89, "Zn45–O62": 2.89, "Zn49–O100": 3.53, "Zn49–O178": 2.84, "Zn53–O83": 3.2, "Zn54–O62": 3.42, "Zn60–O62": 3.27}, "largest_move_of_a_host_atom_angstrom": {"within 5 Å": 2.93, "beyond": 1.65}, "included_correction_for_periodic_images_eV": 2.12, "near_atoms_angstrom": {"O121": [-0.1, 0.32, -1.0], "F247": [0.65, 0.17, 1.29], "Ga16": [-0.13, -1.48, 0.69], "C246": [-0.98, -0.46, -1.46], "O62": [-1.31, -1.47, -0.74], "Ga9": [-0.46, 1.82, 1.92], "O214": [1.46, -2.3, 0.54], "In27": [0.05, 2.38, -1.47], "Zn48": [2.66, -0.88, -0.1], "O79": [-2.09, 0.89, 1.67], "O221": [0.63, 2.8, 0.61], "O128": [-0.83, -1.7, 2.34], "O225": [-1.53, -0.27, -2.58], "O74": [-1.99, 2.64, -0.66], "Ga4": [-3.08, 1.47, 0.21], "O78": [3.57, 0.73, 0.55], "In37": [0.82, -0.94, 3.5], "O237": [-3.72, 0.15, -0.83], "O188": [0.23, 1.36, 3.58], "O68": [0.14, -3.19, -2.36], "O70": [2.64, -0.05, 3.06], "In38": [1.82, -2.15, -3.04], "Zn45": [-3.47, -0.78, -2.53], "Zn47": [-0.49, 0.21, -4.35], "O203": [-0.96, 3.66, 2.27], "Ga7": [2.35, -3.9, 0.13], "O189": [3.05, -3.31, -1.52], "Zn60": [-1.25, -2.86, -3.69], "O234": [-4.78, 1.87, 0.93], "O111": [4.73, 1.32, -2.45], "In40": [0.42, -5.13, -2.32], "O69": [1.47, -5.5, -0.45], "O208": [3.51, -4.41, 1.42], "O218": [3.42, 2.83, -4.37], "Ga10": [5.0, 2.98, -3.2], "O242": [4.75, 4.29, -1.94], "O119": [-4.76, 3.38, -4.42]}}, {"charge": "+4", "net_spin_moment_mu_B": 1, "atoms": [{"atom": "C246", "bonds_angstrom": {"O121": 1.262, "O225": 1.265, "Ga16": 2.008}, "bond_angles_degrees": [115.7, 120.5, 123.8], "iao_charge": 0.31}, {"atom": "F247", "bonds_angstrom": {"Ga9": 1.925, "In37": 2.267}, "bond_angles_degrees": [110.7], "iao_charge": -0.55}, {"atom": "O83", "bonds_angstrom": {"Ga18": 1.861, "In25": 2.164}, "bond_angles_degrees": [115.1], "iao_charge": -0.59, "iao_charge_in_the_clean_stack": -0.94}, {"atom": "O188", "bonds_angstrom": {"Ga9": 1.884, "Zn52": 2.116, "In25": 2.147}, "bond_angles_degrees": [87.4, 93.7, 158.2], "iao_charge": -0.76, "iao_charge_in_the_clean_stack": -0.84}, {"atom": "Ga4", "bonds_angstrom": {"O74": 1.816, "O234": 1.851, "O237": 1.853, "O79": 1.855}, "bond_angles_degrees": [91.5, 94.7, 107.2, 113.9, 117.4, 130.1], "iao_charge_in_the_clean_stack": 1.07}, {"atom": "O121", "bonds_angstrom": {"C246": 1.262, "In27": 2.095}, "bond_angles_degrees": [123.4], "iao_charge": -0.52, "iao_charge_in_the_clean_stack": -0.75}, {"atom": "Ga7", "bonds_angstrom": {"O208": 1.833, "O214": 1.841, "O189": 1.852, "O69": 1.907}, "bond_angles_degrees": [99.5, 100.4, 105.7, 110.9, 116.4, 124.2], "iao_charge": 1.09, "iao_charge_in_the_clean_stack": 1.09}, {"atom": "O68", "bonds_angstrom": {"In40": 1.986, "Zn60": 1.987, "In38": 2.127}, "bond_angles_degrees": [100.3, 103.8, 112.9], "iao_charge": -0.91, "iao_charge_in_the_clean_stack": -0.93}], "new_bonds_angstrom": {"Ga9–F247": 1.93, "Ga10–O218": 1.99, "Ga13–O74": 1.84, "Ga16–C246": 2.01, "In23–O185": 2.49, "In27–O74": 2.23, "In28–O212": 2.22, "In29–O211": 2.11, "In34–O239": 2.36, "In35–O90": 2.1, "In37–O130": 2.22, "In37–F247": 2.27, "In39–O88": 2.19, "Zn49–O61": 2.2, "Zn49–O202": 2.03, "Zn52–O188": 2.12, "Zn53–O223": 1.99, "O121–C246": 1.26}, "broken_bonds_angstrom": {"Ga4–O121": 3.74, "Ga7–O68": 3.04, "Ga10–O74": 4.43, "Ga13–O89": 2.44, "Ga13–O121": 4.8, "In22–O220": 3.33, "In26–O79": 3.24, "In27–O225": 3.2, "In28–O223": 2.98, "In29–O119": 3.64, "In29–O122": 3.38, "In30–O202": 2.72, "In34–O103": 3.32, "In34–O185": 3.24, "In35–O74": 4.58, "In35–O225": 4.32, "In37–O188": 2.75, "In39–O90": 3.51, "In40–O88": 2.87, "Zn49–O100": 3.25, "Zn49–O178": 2.8, "Zn53–O83": 3.41, "Zn60–O62": 3.03}, "largest_move_of_a_host_atom_angstrom": {"within 5 Å": 3.1, "beyond": 1.7}, "hirshfeld_spins": {"O83": 0.59, "O188": 0.38}, "hyperfine_couplings_MHz": [{"atom": "O83", "isotope": "O-17", "isotropic": -41.0, "principal_values": [-241.2, 58.0, 60.3]}, {"atom": "O188", "isotope": "O-17", "isotropic": -54.4, "principal_values": [-189.8, 13.1, 13.6]}, {"atom": "F247", "isotope": "F-19", "isotropic": -12.8, "principal_values": [-14.6, -12.2, -11.6]}, {"atom": "O67", "isotope": "O-17", "isotropic": -2.9, "principal_values": [-7.8, -0.5, -0.4]}], "included_correction_for_periodic_images_eV": 1.35}, {"charge": "+3", "net_spin_moment_mu_B": 0, "atoms": [{"atom": "C246", "bonds_angstrom": {"O121": 1.261, "O225": 1.268, "Ga16": 2.018}, "bond_angles_degrees": [115.6, 120.0, 124.3], "iao_charge": 0.31}, {"atom": "F247", "bonds_angstrom": {"Ga9": 1.938, "In37": 2.291}, "bond_angles_degrees": [100.5], "iao_charge": -0.56}, {"atom": "Ga4", "bonds_angstrom": {"O74": 1.824, "O79": 1.842, "O234": 1.845, "O237": 1.855}, "bond_angles_degrees": [91.8, 94.1, 107.5, 115.1, 115.8, 131.3], "iao_charge_in_the_clean_stack": 1.07}, {"atom": "O121", "bonds_angstrom": {"C246": 1.261, "In27": 2.092}, "bond_angles_degrees": [124.2], "iao_charge": -0.52, "iao_charge_in_the_clean_stack": -0.75}, {"atom": "Ga7", "bonds_angstrom": {"O208": 1.823, "O214": 1.831, "O189": 1.859, "O69": 1.9}, "bond_angles_degrees": [99.0, 99.5, 105.4, 112.9, 113.4, 125.9], "iao_charge": 1.09, "iao_charge_in_the_clean_stack": 1.09}, {"atom": "O68", "bonds_angstrom": {"Zn60": 1.955, "In40": 1.974, "In38": 2.104}, "bond_angles_degrees": [102.1, 105.5, 115.3], "iao_charge": -0.93, "iao_charge_in_the_clean_stack": -0.93}, {"atom": "Ga9", "bonds_angstrom": {"O79": 1.855, "O188": 1.856, "F247": 1.938, "O203": 1.966, "O221": 2.007}, "iao_charge": 1.13, "iao_charge_in_the_clean_stack": 1.08}, {"atom": "Ga10", "bonds_angstrom": {"O119": 1.801, "O111": 1.847, "O242": 1.848, "O218": 1.999}, "bond_angles_degrees": [92.3, 98.3, 109.4, 110.2, 110.3, 132.0], "iao_charge": 1.1, "iao_charge_in_the_clean_stack": 1.07}], "new_bonds_angstrom": {"Ga9–F247": 1.94, "Ga10–O218": 2.0, "Ga13–O74": 1.84, "Ga16–C246": 2.02, "In23–O185": 2.49, "In27–O74": 2.22, "In29–O211": 2.11, "In34–O239": 2.4, "In35–O90": 2.1, "In37–O130": 2.31, "In37–F247": 2.29, "In39–O88": 2.17, "Zn49–O61": 2.23, "Zn49–O202": 2.04, "Zn52–O188": 2.15, "O121–C246": 1.26}, "broken_bonds_angstrom": {"Ga4–O121": 3.75, "Ga7–O68": 3.03, "Ga9–O121": 3.39, "Ga10–O74": 4.43, "Ga13–O89": 2.5, "Ga13–O121": 4.81, "In22–O220": 3.36, "In27–O225": 3.26, "In29–O119": 3.61, "In29–O122": 3.35, "In34–O103": 3.28, "In34–O185": 3.25, "In35–O74": 4.56, "In35–O225": 4.37, "In39–O90": 3.54, "In40–O88": 2.9, "Zn49–O100": 3.26, "Zn49–O178": 2.71, "Zn59–O90": 2.57}, "largest_move_of_a_host_atom_angstrom": {"beyond": 1.71}, "localised_orbitals": [{"eV": 4.82, "spin": "both", "filling": 0.0, "share_on_the_near_atoms": 0.62, "largest_shares": {"C246": 0.29, "O225": 0.09, "O121": 0.09}}], "included_correction_for_periodic_images_eV": 0.66}], "higher_forms_with_the_passivant": {"charge +5": {"HSE06": [{"eV_higher": 0.08, "net_spin_moment_mu_B": 0, "new_bonds_angstrom": {"Ga6–O213": 2.06, "Ga8–O210": 2.16, "Ga10–O218": 1.92, "Ga13–O74": 1.86, "Ga15–O75": 2.1, "Ga16–O121": 2.2, "Ga19–O83": 2.05, "In21–O92": 2.33, "In23–O204": 2.25, "In26–O234": 2.29, "In27–O74": 2.22, "In28–O212": 2.19, "In29–O211": 2.12, "In32–O65": 2.21, "In34–O239": 2.39, "In35–O90": 2.17, "In37–O130": 2.22, "In39–O88": 2.46, "In39–O106": 2.13, "Zn45–O122": 2.04, "Zn45–F247": 1.96, "Zn48–O114": 2.09, "Zn49–O202": 1.99, "Zn51–O103": 2.08, "Zn53–O223": 1.99, "Zn60–F247": 2.09, "O62–C246": 1.28, "O121–C246": 1.29, "O225–C246": 1.26}, "broken_bonds_angstrom": {"Ga4–O121": 3.4, "Ga7–O68": 3.29, "Ga9–O121": 3.17, "Ga10–O74": 4.88, "Ga11–O205": 2.9, "Ga13–O121": 4.76, "Ga17–O114": 2.58, "In26–O79": 3.09, "In27–O225": 3.03, "In28–O223": 3.0, "In29–O119": 3.56, "In29–O122": 4.2, "In30–O202": 2.67, "In32–O237": 3.43, "In34–O103": 3.66, "In35–O74": 4.84, "In35–O225": 3.96, "In39–O90": 3.7, "Zn45–O62": 2.81, "Zn45–O106": 3.44, "Zn49–O100": 3.52, "Zn49–O178": 2.82, "Zn50–O78": 2.6, "Zn53–O83": 3.14, "Zn54–O62": 3.26, "Zn60–O62": 3.13}}], "r²SCAN": [{"eV_higher": 0.04, "net_spin_moment_mu_B": 0, "new_bonds_angstrom": {"Ga6–O213": 2.05, "Ga8–O210": 2.13, "Ga10–O218": 1.92, "Ga15–O75": 2.07, "Ga16–O121": 2.22, "Ga19–O83": 2.04, "In21–O92": 2.31, "In23–O204": 2.25, "In26–O234": 2.31, "In27–O74": 2.23, "In28–O212": 2.21, "In29–O211": 2.13, "In32–O65": 2.22, "In34–O239": 2.39, "In35–O90": 2.17, "In39–O88": 2.44, "In39–O106": 2.14, "Zn45–O122": 2.05, "Zn45–F247": 1.96, "Zn48–O114": 2.09, "Zn49–O202": 2.01, "Zn51–O103": 2.08, "Zn53–O223": 2.0, "Zn60–F247": 2.08, "O62–C246": 1.29, "O121–C246": 1.3, "O225–C246": 1.26}, "broken_bonds_angstrom": {"Ga4–O121": 3.4, "Ga7–O68": 3.28, "Ga9–O121": 3.15, "Ga10–O74": 4.85, "Ga11–O205": 2.9, "Ga13–O121": 4.75, "Ga17–O114": 2.52, "Ga20–O242": 3.21, "In26–O79": 3.04, "In27–O225": 3.01, "In28–O223": 2.95, "In29–O119": 3.63, "In29–O122": 4.25, "In30–O202": 2.63, "In32–O237": 3.37, "In34–O103": 3.7, "In35–O74": 4.85, "In35–O225": 3.94, "In39–O90": 3.69, "Zn44–O89": 2.98, "Zn45–O62": 2.78, "Zn45–O106": 3.43, "Zn49–O100": 3.49, "Zn49–O178": 2.78, "Zn50–O78": 2.56, "Zn54–O62": 3.26}}, {"eV_higher": 0.62, "net_spin_moment_mu_B": 0, "new_bonds_angstrom": {"Ga8–O210": 2.14, "Ga10–O218": 1.98, "Ga16–O121": 2.21, "Ga19–O83": 2.02, "In23–O185": 2.44, "In26–O234": 2.41, "In27–O74": 2.2, "In28–O212": 2.21, "In29–O211": 2.09, "In32–O65": 2.18, "In34–O239": 2.26, "In35–O90": 2.14, "In39–O88": 2.18, "In40–O224": 2.33, "Zn45–O122": 2.05, "Zn48–O114": 2.08, "Zn49–O61": 2.08, "Zn49–O202": 2.09, "Zn51–O103": 2.13, "Zn53–O223": 1.99, "Zn54–O108": 2.06, "Zn54–F247": 1.83, "O62–C246": 1.31, "O121–C246": 1.3, "O225–C246": 1.25}, "broken_bonds_angstrom": {"Ga4–O121": 3.38, "Ga7–O68": 3.32, "Ga9–O121": 3.09, "Ga10–O74": 4.75, "Ga11–O205": 2.94, "Ga13–O121": 4.83, "Ga20–O242": 3.07, "In26–O79": 3.14, "In27–O225": 2.88, "In28–O223": 2.97, "In29–O119": 3.32, "In29–O122": 3.9, "In30–O202": 2.64, "In32–O237": 3.56, "In34–O103": 3.35, "In34–O185": 3.19, "In35–O74": 4.91, "In35–O225": 4.23, "In39–O90": 3.55, "In40–O88": 2.99, "Zn45–O62": 2.95, "Zn47–O225": 2.3, "Zn49–O100": 3.37, "Zn49–O178": 2.78, "Zn53–O83": 3.18, "Zn54–O61": 3.84, "Zn54–O62": 2.34, "Zn54–O224": 3.29, "Zn60–O62": 3.12}}, {"eV_higher": 0.97, "net_spin_moment_mu_B": 0, "new_bonds_angstrom": {"Ga8–O210": 2.18, "Ga10–O218": 1.96, "Ga16–O121": 2.1, "Ga19–O83": 2.06, "In23–O185": 2.47, "In26–O234": 2.33, "In27–O74": 2.2, "In28–O212": 2.21, "In29–O211": 2.13, "In29–F247": 2.33, "In32–O65": 2.22, "In34–O239": 2.26, "In35–O90": 2.15, "In39–O88": 2.3, "Zn45–O122": 2.1, "Zn47–F247": 2.12, "Zn48–O114": 2.12, "Zn49–O202": 2.0, "Zn51–O103": 2.15, "Zn53–O223": 2.01, "O62–C246": 1.3, "O121–C246": 1.31, "O225–C246": 1.25}, "broken_bonds_angstrom": {"Ga7–O68": 3.22, "Ga9–O121": 3.05, "Ga10–O74": 4.82, "Ga11–O205": 2.94, "Ga13–O121": 4.83, "Ga20–O242": 3.18, "In26–O79": 3.06, "In27–O225": 2.84, "In28–O223": 2.93, "In29–O119": 3.89, "In29–O122": 4.14, "In30–O202": 2.64, "In32–O237": 3.5, "In34–O103": 3.42, "In34–O185": 3.15, "In35–O74": 4.9, "In35–O225": 3.94, "In39–O90": 3.5, "Zn44–O89": 2.96, "Zn45–O62": 2.72, "Zn47–O225": 2.45, "Zn49–O100": 3.5, "Zn49–O178": 2.76, "Zn53–O83": 3.07, "Zn54–O62": 3.38, "Zn60–O62": 2.92}}, {"eV_higher": 1.42, "net_spin_moment_mu_B": 0, "new_bonds_angstrom": {"Ga8–O210": 2.23, "Ga9–F247": 1.98, "Ga10–O218": 1.99, "Ga16–O121": 2.02, "Ga19–O83": 2.01, "In23–O185": 2.45, "In27–O74": 2.22, "In28–O212": 2.22, "In29–O211": 2.13, "In32–O65": 2.24, "In34–O239": 2.28, "In35–O90": 2.12, "In37–F247": 2.35, "Zn48–O114": 2.22, "Zn49–O202": 2.01, "Zn52–O188": 2.12, "Zn53–O223": 2.0, "O68–C246": 1.29, "O121–C246": 1.3, "O225–C246": 1.26}, "broken_bonds_angstrom": {"Ga4–O121": 3.23, "Ga7–O68": 3.74, "Ga10–O74": 4.45, "Ga13–O89": 2.46, "Ga13–O121": 4.85, "Ga20–O242": 3.04, "In26–O79": 3.21, "In27–O225": 2.97, "In28–O223": 2.97, "In29–O119": 3.71, "In29–O122": 3.13, "In32–O237": 2.92, "In34–O103": 3.14, "In34–O185": 3.04, "In35–O74": 4.65, "In35–O225": 3.91, "In39–O90": 3.22, "In40–O68": 3.44, "Zn49–O100": 3.37, "Zn49–O178": 2.65, "Zn53–O83": 3.22, "Zn59–O90": 2.58, "Zn60–O62": 3.32}}]}, "charge +3": {"r²SCAN": [{"eV_higher": 0.23, "net_spin_moment_mu_B": 0, "new_bonds_angstrom": {"Ga9–F247": 1.97, "Ga10–O218": 1.95, "Ga16–O68": 2.08, "Ga16–O121": 2.02, "Ga18–O188": 2.2, "In27–O74": 2.35, "In27–C246": 2.19, "In28–O212": 2.35, "In29–O211": 2.19, "Zn48–F247": 2.21, "Zn49–O61": 2.2, "Zn49–O202": 2.04, "Zn52–O188": 2.18, "O225–C246": 1.28}, "broken_bonds_angstrom": {"Ga4–O121": 3.58, "Ga7–O68": 2.78, "Ga9–O121": 4.2, "Ga10–O74": 4.68, "Ga13–O89": 2.64, "Ga13–O121": 5.39, "Ga20–O242": 2.92, "In26–O79": 3.12, "In27–O121": 3.12, "In27–O225": 2.99, "In27–O232": 2.57, "In28–O223": 2.65, "In29–O119": 3.84, "In29–O122": 3.15, "In30–O202": 2.64, "In34–O103": 2.92, "In35–O74": 3.93, "In37–O188": 2.56, "Zn45–O225": 2.68, "Zn47–O225": 2.9, "Zn49–O100": 3.23, "Zn49–O178": 2.8, "Zn60–O62": 2.79}}, {"eV_higher": 0.34, "net_spin_moment_mu_B": 0, "new_bonds_angstrom": {"Ga9–F247": 1.96, "Ga10–O218": 1.95, "Ga16–O68": 2.15, "Ga16–O121": 1.93, "Ga18–O188": 2.27, "In27–C246": 2.18, "In28–O212": 2.36, "In29–O211": 2.17, "Zn48–F247": 2.08, "Zn49–O61": 2.09, "Zn49–O202": 2.05, "Zn52–O188": 2.2, "Zn54–O108": 2.27, "O121–C246": 1.25, "O225–C246": 1.28}, "broken_bonds_angstrom": {"Ga4–O121": 3.81, "Ga7–O68": 2.75, "Ga9–O121": 3.92, "Ga10–O74": 3.57, "Ga13–O121": 5.42, "Ga20–O242": 2.85, "In22–O220": 3.32, "In26–O79": 3.39, "In27–O121": 2.98, "In27–O225": 3.04, "In28–O223": 2.64, "In29–O119": 3.86, "In29–O122": 3.49, "In30–O202": 2.67, "In34–O103": 2.8, "In37–O188": 2.52, "Zn45–O225": 2.4, "Zn47–O225": 2.47, "Zn49–O100": 3.26, "Zn49–O178": 2.79, "Zn54–O61": 2.76, "Zn60–O62": 2.6}}, {"eV_higher": 0.98, "net_spin_moment_mu_B": 0, "new_bonds_angstrom": {"Ga9–F247": 1.98, "Ga16–O68": 2.19, "Ga16–O121": 1.95, "In27–C246": 2.2, "In28–O212": 2.4, "In29–O211": 2.19, "Zn48–F247": 2.07, "Zn49–O61": 2.13, "Zn49–O202": 2.06, "O121–C246": 1.26}, "broken_bonds_angstrom": {"Ga4–O121": 3.63, "Ga9–O121": 4.0, "Ga13–O121": 5.33, "In22–O220": 3.43, "In26–O79": 3.5, "In27–O121": 3.07, "In27–O225": 3.01, "In28–O223": 2.57, "In29–O119": 3.9, "In29–O122": 3.43, "In30–O202": 2.79, "In35–O74": 2.5, "Zn45–O225": 2.8, "Zn47–O225": 2.49, "Zn49–O100": 3.04, "Zn49–O178": 2.89, "Zn60–O62": 2.82}}, {"eV_higher": 1.13, "net_spin_moment_mu_B": 0, "new_bonds_angstrom": {"Ga9–F247": 2.0, "Ga16–O68": 2.17, "Ga16–C246": 2.04, "In29–O211": 2.19, "Zn45–O140": 2.11, "Zn48–F247": 2.07, "Zn51–O103": 2.3, "Zn52–O188": 2.27, "O121–C246": 1.3, "O225–C246": 1.26}, "broken_bonds_angstrom": {"Ga2–O100": 2.75, "Ga7–O68": 2.78, "Ga9–O121": 2.74, "Ga13–O74": 2.77, "Ga13–O121": 3.92, "In22–O220": 3.63, "In26–O79": 3.31, "In27–O225": 3.49, "In29–O119": 3.85, "In29–O122": 3.38, "In30–O202": 2.67, "In34–O103": 2.82, "In35–O225": 3.42, "Zn44–O89": 2.96, "Zn45–O225": 2.55, "Zn60–O62": 2.74}}, {"eV_higher": 1.36, "net_spin_moment_mu_B": 0, "new_bonds_angstrom": {"Ga16–F247": 1.96, "In27–F247": 2.26, "Zn45–O140": 2.07, "Zn47–O211": 2.07, "Zn48–O114": 2.17, "O225–C246": 1.14}, "broken_bonds_angstrom": {"Ga7–O68": 2.59, "In27–O225": 3.03, "In35–O225": 2.68, "Zn45–O225": 2.78, "Zn47–O225": 3.15, "Zn50–O114": 2.57, "Zn60–O62": 2.74}}]}}, "charges_tried_and_not_held_with_the_passivant": {"r²SCAN": {"+4": "the charge or a change of bonds went elsewhere in the stack", "0": "an electron lay in the stack's own empty states, wholly or in part"}}, "run_times": ["r²SCAN relaxation in our DFT code, 106 runs (245 to 246 atoms): 90 to 1,082 s each on 16 vCPUs (AMD EPYC, Intel Xeon, Intel Xeon 6975P-C).", "search of the defect's forms with the learned potential PET-MAD, 6 runs (245 to 246 atoms): 288 to 737 s each on 16 vCPUs (AMD EPYC).", "r²SCAN single point with a search for lower states in our DFT code, 15 runs (245 to 246 atoms): 126 to 473 s each on 16 vCPUs (AMD EPYC, Intel Xeon).", "r²SCAN rough single points on the proposed forms in our DFT code, 18 runs (245 to 246 atoms): 38 to 338 s each on 16 vCPUs (AMD EPYC, Intel Xeon).", "relaxations with a learned potential, and not DFT, 18 runs (245 to 246 atoms): 5 to 23 s each on one shared H100.", "HSE06 relaxation in our DFT code, 4 runs (245 to 246 atoms): 22 to 34 s each on one H200.", "HSE06 single point with a search for lower states in our DFT code, 7 runs (245 to 246 atoms): 34 to 49 s each on one H200.", "HSE06 relaxation in our DFT code, 10 runs (245 to 246 atoms): 459 to 4,367 s each on 16 vCPUs (AMD EPYC, Intel Xeon).", "HSE06 single point with a search for lower states in our DFT code, 5 runs (245 to 246 atoms): 37 to 50 s each on one H100.", "HSE06 single point with a search for lower states in our DFT code, 3 runs (246 atoms): 748 to 1,089 s each on 32 vCPUs (AMD EPYC, Intel Xeon).", "r²SCAN relaxation in our DFT code, 10 runs (245 to 246 atoms): 16 to 42 s each on one H100.", "r²SCAN single point with a search for lower states in our DFT code, 4 runs (245 to 246 atoms): 12 to 23 s each on one H100.", "HSE06 relaxation in our DFT code, 8 runs (245 to 246 atoms): 17 to 43 s each on one H100.", "HISS single point with a search for lower states in our DFT code, 5 runs (245 to 246 atoms): 54 to 85 s each on one H100.", "HISS single point with a search for lower states in our DFT code, 2 runs (245 atoms): 49 to 61 s each on one H200.", "TASK single point with a search for lower states in our DFT code, 3 runs (245 atoms): 16 to 17 s each on one H100.", "TASK single point with a search for lower states in our DFT code, 5 runs (245 to 246 atoms): 119 to 323 s each on 16 vCPUs (AMD EPYC, AMD EPYC 9755, Intel Xeon).", "HISS single point with a search for lower states in our DFT code (246 atoms): 762 s on 32 vCPUs (AMD EPYC)."]}